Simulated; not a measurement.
{"formula": "Al4SnO7", "space_group": "Pmn2_1", "property": "lattice thermal conductivity", "of": {"temperature_K": 600}, "method": {"name": "the phonons' Boltzmann equation with three-phonon, four-phonon and isotope scattering, and wave-like tunnelling between branches, on forces from r²SCAN", "program": "The DFT code, phono3py 4.13 and FourPhonon 1.3, with our own scripts for the force constants", "known_error": "In our test of r²SCAN near 300 K on 44 crystals that are bonded in three dimensions, it lay typically 13% above single crystals' measured values and 50% above polycrystals', and one in ten was off by a factor of 2."}, "notes": ["The crystal is taken as perfectly ordered, and any mixing of its elements on one kind of site, as in a solid solution, would usually lower the conductivity, and greatly if their masses differ widely.", "The conductivity is a mean over directions, for the perfect lattice as it is at 0 K, whether or not that survives to this temperature.", "The force constants were fitted to the forces in 70 randomly displaced supercells, with Born charges found by perturbation theory with r²SCAN.", "The strongest bonds set the cubic forces' share, which says little of a loosely held atom.", "The carriers' medians are weighted by the heat that each mode carries, and that of the free path needn't be the product of the other two. These medians follow whichever modes still carry the heat, so more scattering can raise them.", "Branches are counted from the lowest at each wavevector.", "The phonons' mesh has 243 wavevectors, and a listed mode's share of the heat is that of all its equivalent wavevectors together. The modes nearest Γ also stand for the longer waves that the mesh misses, so their shares, and those of the lowest frequencies, depend on the mesh. The four-phonon rates are sampled at random, so the lifetime and share of a mode that is scattered mostly that way can be far off.", "Tunnelling between branches is in the conductivity, and is left out of the shares of the heat and of the medians.", "The grains' walls are taken to scatter every phonon. The values by axis within one grain have the bulk crystal's tunnelling.", "An element's sites are numbered in the order in which the structure lists them.", "Wavevectors q are in the reciprocal axes of the conventional cell.", "The values leave out spin–orbit coupling.", "The remaining notes are on the crystal's structure and ground state.", "The gap in r²SCAN is typically 20 to 30% too narrow, by our tests."], "structure": {"cell": {"a": 12.64, "b": 5.177, "c": 4.966}, "sites": [["Al", "4b", 0.1207, 0.1699, 0], ["Al", "4b", 0.2443, 0.6732, 0.0139], ["Sn", "2a", 0, 0.6663, 0.3401], ["O", "2a", 0, 0.3104, 0.1005], ["O", "4b", 0.1237, 0.8375, 0.0835], ["O", "4b", 0.1479, 0.1957, 0.6646], ["O", "4b", 0.2199, 0.3643, 0.1676]], "relaxed_in": "r²SCAN", "starting_structure": "a calculated one from the Alexandria database"}, "values": {"conductivity_W_per_m_K": 4.1, "conductivity_by_axis_W_per_m_K": {"a": 3.6, "b": 4.3, "c": 4.3}, "isotopically_pure_conductivity_W_per_m_K": 4.1, "conductivity_in_100_nm_grains_W_per_m_K": 3.0, "conductivity_by_axis_within_one_100_nm_grain_W_per_m_K": {"a": 2.5, "b": 3.2, "c": 3.3}, "frequency_below_which_heat_is_carried_in_100_nm_grains_cm-1": {"50%": 67, "90%": 372}, "percent_of_heat_by_the_lowest_three_branches_in_100_nm_grains": 50, "lattice_thermal_diffusivity_mm2_per_s": 1.5, "isochoric_heat_capacity_MJ_per_m3_K": 2.71, "heat_carriers": {"median_free_path_nm": 34, "median_speed_km_per_s": 2.8, "median_lifetime_ps": 11, "percent_of_heat_capacity_that_carries_half_the_heat": 0.52}, "frequency_below_which_heat_is_carried_cm-1": {"50%": 52, "90%": 332}, "percent_of_heat_by_frequency_cm-1": {"0 to 50": 43, "50 to 100": 30, "100 to 150": 3, "150 to 200": 4, "200 to 250": 4, "250 to 300": 3, "300 to 350": 4, "350 to 400": 3, "400 to 450": 1, "over 450": 5}, "percent_of_heat_by_branch": {"1": 21, "2": 26, "3": 15, "4": 8, "5": 3, "6": 1, "7 to 72": 27}, "modes_that_carry_the_most_heat": [{"branch": 3, "at": "q = (0, 1/9, 0)", "equivalent_wavevectors": 2, "frequency_cm-1": 43, "speed_km_per_s": 5.6, "lifetime_ps": 27, "percent_of_heat": 4.1}, {"branch": 4, "at": "q = (1/3, 0, 0)", "equivalent_wavevectors": 2, "frequency_cm-1": 50, "speed_km_per_s": 5.0, "lifetime_ps": 22, "percent_of_heat": 3.8}, {"branch": 1, "at": "q = (1/3, 1/9, 1/9)", "equivalent_wavevectors": 8, "frequency_cm-1": 45, "speed_km_per_s": 3.1, "lifetime_ps": 20, "percent_of_heat": 3.3}, {"branch": 3, "at": "q = (0, 0, 1/9)", "equivalent_wavevectors": 2, "frequency_cm-1": 43, "speed_km_per_s": 5.2, "lifetime_ps": 23, "percent_of_heat": 3.2}, {"branch": 2, "at": "q = (1/3, 1/9, 1/9)", "equivalent_wavevectors": 8, "frequency_cm-1": 45, "speed_km_per_s": 3.2, "lifetime_ps": 16, "percent_of_heat": 3.0}, {"branch": 2, "at": "q = (1/3, 1/9, 0)", "equivalent_wavevectors": 4, "frequency_cm-1": 41, "speed_km_per_s": 3.4, "lifetime_ps": 24, "percent_of_heat": 2.9}, {"branch": 2, "at": "q = (0, 1/9, 1/9)", "equivalent_wavevectors": 4, "frequency_cm-1": 37, "speed_km_per_s": 3.3, "lifetime_ps": 28, "percent_of_heat": 2.8}, {"branch": 2, "at": "q = (0, 1/9, 0)", "equivalent_wavevectors": 2, "frequency_cm-1": 27, "speed_km_per_s": 3.6, "lifetime_ps": 42, "percent_of_heat": 2.7}], "heat_capacity_weighted_anharmonic_linewidth_percent_of_frequency": 2.4, "cubic_forces_at_classical_thermal_displacements_percent_of_harmonic": 20, "four_phonon_percent_of_heat_carrying_phonons_scattering": 15, "tunnelling_percent_of_conductivity": 15}, "ground_state": {"method": "r²SCAN", "program": "dft", "energy_above_hull_meV_per_atom": 110, "magnetic_order": "none"}, "notes_on_the_results": {"notes": ["The conductivity would be 17% higher without four-phonon scattering, and unchanged in the relaxation-time approximation.", "Our own correction for the longest sound waves, which phono3py's mesh samples poorly, gives 15% of the conductivity.", "Tunnelling isn't calculated again for the mean values without four-phonon scattering, with one isotope of each element and in grains, but is held at 0.59 W/(m K).", "By the fitted force constants, the lowest optical mode at Γ is 55 cm⁻¹, with 34% of its kinetic energy on Sn, 33% on Al (18% on Al2 and 15% on Al1) and 33% on O (12% on O3 and 12% on O4); and the lowest mode of the waves that double the cell, at q = (1/2, 0, 0), is 37 cm⁻¹, moving the atoms mostly along c, with 34% of its kinetic energy on Sn, 33% on O (10% on O4 and 10% on O3) and 33% on Al (17% on Al2 and 16% on Al1). Under 40 cm⁻¹ the fit can be off by tens of cm⁻¹, and can hide a weak instability.", "A separate calculation of its harmonic spectrum, by frozen waves, found no imaginary mode at its own wavevectors."]}, "run_times": {"this_property": ["Drawing of randomly displaced supercells: 3 s on 4 vCPUs (AMD EPYC).", "r²SCAN single point, 72 runs: from 5 s (72 atoms, 4 k-points) to 24 s (120 atoms, 2×2×2 k-mesh) on 16 vCPUs (AMD EPYC), summing to 14 min.", "r²SCAN single point, 2 runs (72 atoms, 3 k-points): 16 s each on 4 vCPUs (AMD EPYC).", "r²SCAN DFPT permittivity and Born charges with their ground state (24 atoms, 32 k-points, further k-points of its own for the field's response): 15 s on 16 vCPUs (AMD EPYC).", "phono3py and FourPhonon, phonon Boltzmann transport with three-phonon scattering and randomly sampled four-phonon processes, after a fit of force constants to given forces (24 atoms, 243 three-phonon q-points): 8.4 min on 16 vCPUs (Intel Xeon).", "Together these used 6.2 vCPU-hours."]}}